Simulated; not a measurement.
{"title": "Ga dissolved in Zr", "series": ["Ga in elemental metals, on the host's site", "Guests in Zr, on the host's site"], "method": "Plane-wave PAW DFT in our DFT code, in a neutral periodic cell of the ideal crystal, of fixed size, at 0 K, with no zero-point energy or spin–orbit coupling. The learned potential PET-MAD-S 1.6 proposed starting structures, and gives none of the values. r²SCAN relaxed them with quicker settings: a 2×2×2 k-mesh, a smearing of 0.2 eV, coarser grids, larger cores for a host's late metals, and plane waves that fade out around 390 eV. r²SCAN's energies are single points at those structures, on a 5×5×4 mesh (interpolated from a coarser one) with that cutoff at 390 eV and a search for lower electronic and magnetic states, and are extrapolated from a smearing of 0.1 eV to none. PBEsol, RPBE and optB86b-vdW gave single points on the coarse mesh, with spin only where r²SCAN has moments and with those structures stretched to each one's own lattice, and take r²SCAN's correction for the mesh.", "definitions": "A solution energy is that of putting one guest atom in the crystal, and is positive where that costs energy. The guest comes from orthorhombic (α) Ga. A removed host atom joins the host. A relaxation volume is by how much the defect would swell the crystal at a fixed shape (which the bulk modulus also assumes), from the cell's pressure. The strain energy is roughly what that swelling would take off the solution energy, and hasn't been taken off. A route's highest saddle includes the making of any vacancy, and so is its activation energy in equilibrium, along its easiest direction. Routes and sites that aren't listed aren't compared, and may be lower.", "known_errors": "These solution energies haven't been checked against measurements. In metals, solutes' activation energies by vacancies were on average 6% off the measured ones, and their differences 74%. That misses our mark for the differences. In tests, a final mesh 1.6 times as dense moved 9 solution energies by 0.03 eV on average (0.9% of their size, and 0.06 eV at most). Cells of twice the size moved 15 solution energies by 0.05 eV on average (1.4% of their size, and 0.19 eV at most). VASP in our DFT code's place moved 9 solution energies by 0.01 eV on average (0.3% of their size, and 0.03 eV at most).", "host": {"name": "Zr", "structure": "hexagonal close-packed", "space_group": "P6_3/mmc (194)", "r²SCAN lattice constants, Å": [3.245, 3.245, 5.155], "r²SCAN bulk modulus, GPa": 95, "supercell": "96 sites, at least 12.98 Å from their images"}, "sites": {"on the Zr site": {"solution energy, eV": {"r²SCAN": -0.9, "PBEsol": -0.98, "RPBE": -0.8, "optB86b-vdW": -0.92}, "agreement": "r²SCAN, PBEsol, RPBE and optB86b-vdW put it from -0.98 to -0.80 eV, a spread of 20% of r²SCAN's value.", "in r²SCAN": {"guest's nearest atoms' distances, Å": {"Zr": [3.1, 3.1, 3.1, 3.1, 3.1, 3.1, 3.17, 3.17, 3.18, 3.18, 3.18, 3.19]}, "guest's moment, μB": 0.0, "relaxation volume, Å³": -11.0, "those distances in the perfect crystal, Å": {"Zr": [3.19, 3.19, 3.19, 3.19, 3.19, 3.19, 3.24, 3.24, 3.24, 3.24, 3.24, 3.24]}, "guest's distance from the site, Å": 0.0, "largest move of a host atom, Å": 0.09, "strain energy of the fixed cell, eV": 0.02, "atoms around the guest (x y z from it, Å)": "Zr 0.00 1.81 2.52; Zr 1.56 -0.91 -2.52; Zr -1.56 -0.91 2.52; Zr -1.57 -0.90 -2.52; Zr 0.00 1.81 -2.52; Zr 1.57 -0.90 2.52; Zr 1.62 2.73 0.00; Zr 1.55 -2.77 0.00; Zr -3.18 0.04 0.00; Zr -1.56 -2.77 0.00; Zr 3.18 0.04 0.00; Zr -1.62 2.74 0.00"}}}, "compared": {"each route's highest saddle over the guest on its lowest site, eV": {"by vacancies": {"r²SCAN": 3.19, "PBEsol": 3.1, "RPBE": 2.83, "optB86b-vdW": 3.02}}}, "run_times": ["r²SCAN relaxation of the perfect supercell, in our DFT code (96 atoms): 91 s on 16 vCPUs (AMD EPYC).", "r²SCAN single points at the full cutoff, on the fine mesh with a search for lower electronic states, and on the coarse mesh, in our DFT code (96 atoms): 557 s on 16 vCPUs (AMD EPYC).", "single points in PBEsol, RPBE, optB86b-vdW, in our DFT code (96 atoms): 147 s on 8 vCPUs (AMD EPYC).", "relaxations of a reference crystal or molecule in each functional, in our DFT code, 4 runs (2 to 8 atoms): 6 to 217 s each on 8 vCPUs (AMD EPYC, Intel Xeon).", "a search for single sites' forms with the learned potential PET-MAD-S 1.6, which only proposes structures (96 atoms): 54 s on 4 vCPUs (AMD EPYC).", "r²SCAN relaxations of one site, in our DFT code (96 atoms): 140 s on 8 vCPUs (AMD EPYC 9755).", "r²SCAN single points at the full cutoff, on the fine mesh with a search for lower electronic states, and on the coarse mesh, in our DFT code (96 atoms): 33 s on one H100.", "single points in PBEsol, RPBE, optB86b-vdW, in our DFT code (96 atoms): 10 s on one H100."]}